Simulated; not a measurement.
{"formula": "YBO3", "space_group": "P-1", "property": "orbital make-up of the electronic states", "method": {"name": "r²SCAN, with Löwdin's projections of the states", "program": "our DFT code", "known_error": "In our tests on 61 crystals, our DFT code and VASP agreed within 0.05 eV on a centre and 1 point on a share nine times in ten, but another choice of orbitals often changes a share by 10 to 60% of itself, and typically moves a centre by 0.1 eV, or by 0.3 for an early metal's d and 0.7 for a metal's p."}, "notes": ["Our DFT code projects the states on free atoms' orbitals, made orthogonal by Löwdin's method, and our own script averages over energy, so counts and shares are approximate.", "A shell's centre is the mean energy of the middle 80% of its filled states, over all its element's atoms, and its marks are the means around their 10% and 90% points. Its count includes its share of the bonds, so a formally empty shell has one too.", "What a shell has below the lowest energy that is counted, as in the 2s bands of N, O and F, is left out, so its count can be short.", "Energies are from the valence-band top, and states are counted down to −12 eV. A shell may have gaps between its marks, so its centre is a mean and needn't be a level. Weight in a distant band can pull a mark far out, and the centre too.", "The shares of the highest filled and the lowest empty state are means over any states that are degenerate with them. Those within 0.3 eV can differ, since a flatter band nearby can outweigh that state.", "The rest of the states lies in shells that aren't named, such as most elements' outer s, or in no orbital, as between the atoms. Most metals' empty p shells aren't projected on, so their neighbours' counts and shares take in part of that weight.", "The d shell of Y is wide enough to take in part of the neighbours' states, so its weight in the filled states can be too high.", "The remaining notes are on the crystal's structure and ground state.", "The gap in r²SCAN is typically 20 to 30% too narrow, by our tests."], "structure": {"cell": {"a": 6.132, "b": 6.361, "c": 6.36, "alpha": 92.44, "beta": 107.81, "gamma": 107.58}, "sites": [["Y", "2i", 0.0507, 0.2699, 0.3399], ["Y", "2i", 0.4412, 0.8182, 0.2215], ["B", "2i", 0.0213, 0.2388, 0.785], ["B", "2i", 0.4828, 0.2788, 0.2664], ["O", "2i", 0.0392, 0.775, 0.027], ["O", "2i", 0.0897, 0.6446, 0.3699], ["O", "2i", 0.1531, 0.1255, 0.7179], ["O", "2i", 0.3693, 0.1282, 0.3852], ["O", "2i", 0.3832, 0.7957, 0.8396], ["O", "2i", 0.4391, 0.474, 0.2573]], "relaxed_in": "r²SCAN", "starting_structure": "a guess, made by putting other elements into another crystal's structure, and relaxing or resizing it with learned potentials"}, "values": {"filled_shells": {"Y 4d": {"electrons_per_atom": 1.1, "centre_eV": -3.05, "lower_mark_eV": -5.5, "upper_mark_eV": -0.9}, "B 2p": {"electrons_per_atom": 1.0, "centre_eV": -4.27, "lower_mark_eV": -5.2, "upper_mark_eV": -2.9}, "O 2p": {"electrons_per_atom": 4.9, "centre_eV": -2.55, "lower_mark_eV": -5.3, "upper_mark_eV": -0.5}}, "shares_within_0.3_eV_of_the_valence_band_top_percent": {"O 2p": 95, "Y 4d": 3, "the rest": 1}, "shares_within_0.3_eV_of_the_conduction_band_bottom_percent": {"Y 4d": 77, "B 2p": 11, "O 2p": 6, "the rest": 6}, "shares_of_the_highest_filled_state_percent": {"O 2p": 97, "Y 4d": 2, "the rest": 1}, "shares_of_the_lowest_empty_state_percent": {"Y 4d": 76, "B 2p": 14, "O 2p": 4, "the rest": 6}}, "ground_state": {"method": "r²SCAN", "program": "our DFT code", "energy_above_hull_meV_per_atom": 23, "magnetic_order": "none"}, "notes_on_the_results": {"notes": ["The remaining notes are on the crystal's structure and ground state.", "The crystal lies 23 meV per atom above another structure of this formula, one from the Materials Project in space group Cmcm."]}, "run_times": {"this_property": ["Our DFT code, r²SCAN single point with density of states (20 atoms, 5×5×5 k-mesh, 10×10×10 k-mesh for the density of states): 85 s on 16 vCPUs (Intel Xeon)."]}}